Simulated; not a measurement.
{"material": "amorphous SiO₂/largely crystalline HfO₂ with an oxide layer of 75% Al and 25% Pb", "family": "dipole layers between amorphous silica and largely crystalline hafnia", "design": {"dopant": "Pb", "codopant": "Al", "share": 75}, "added_cations_1e14_per_cm2": {"Al": 5.44, "Pb": 1.81}, "method": "Learned potentials made this structure. NEP89 quenched the two films, and PET-MAD relaxed them, and then, with every mass set to 25 u, melted the middle of the stack at 5000 K, held it at 3200 K for 4.5 ps, cooled it to 1400 K in 9 ps and then to 100 K, and relaxed it. r²SCAN at 500 eV (PAW, Γ point, dipole correction) then relaxed it for up to 12 steps, towards 0.12 eV/Å. Atoms tagged 0 stayed where the potentials put them, and those tagged 2 moved as one body. The undoped stacks' and crystalline oxides' values were calculated beforehand in the DFT code, with the same PAW files. A threshold shift is the vacuum step of a blank, which is the same stack with a layer of HfO₂, less this stack's.", "check_against_measurements": "This method missed its check: for six elements, differences between mean shifts were 0.32 V off, where 0.25 was allowed and predicting no change gives 0.44. That supports a large change's direction, and not its size. The other quantities are unchecked. Measured with Al alone, in other stacks: +40 mV for each 10¹⁴/cm² (Suarez-Segovia et al., IEEE Electron Device Letters), and +0.12 V for 0.56 nm of its oxide (Zheng et al., IEEE Transactions on Electron Devices, 2022). No measured shift was compared for Pb.", "limits": "There is no silicon channel, gate metal or fixed charge, and the layer was put at the interface by hand. The potentials have no explicit long-range electrostatics. PET-MAD's energies favour large dipoles more than r²SCAN's do, so it probably exaggerates differences between layers. The slab's free faces can set its gap. The melt's height is fixed by an assumed volume for each oxide, which the added thickness mostly repeats.", "note": "This is one small glass. Its step scatters from glass to glass by 0.6 to 1.2 V, depending on the layer, so only the mean of many is a prediction. A state's shares are as the DFT code divides it among the atoms, and another division would give other shares.", "zero_of_the_shifts": "The blank only adds HfO₂ to HfO₂, which should shift nothing, yet its vacuum step lies 0.26 ± 0.05 V from that of the stack with no layer, for an unknown cause. So the zero of these shifts is unsure by about that much, and those from the blank were mostly more negative than the measured ones. This layer's mean shift is negative from the blank and positive from the stack with no layer, so the calculation doesn't show which way it moves a threshold.", "threshold_shift_of_all_cells_V": {"mean": -0.208, "standard_error": 0.081, "cells": 128, "mean_from_the_stack_with_no_layer": 0.057}, "r2SCAN": {"vacuum_step_hafnia_less_silica_eV": -1.377, "slab_gap_eV": 4.361, "highest_filled_state_shares": {"O": 0.77, "Si": 0.03, "Hf": 0.01, "Al": 0.01, "Pb": 0.18}, "lowest_empty_state_shares": {"O": 0.48, "Si": 0.0, "Hf": 0.41, "Al": 0.03, "Pb": 0.08}, "threshold_shift_V": -0.452, "largest_force_left_eV_per_angstrom": 0.103, "dopants": {"Al": {"effective_coordination_number": 3.99, "oxygen_bond_angstrom": 1.776, "share_of_its_oxygens_on_Si": 0.4, "share_of_its_oxygens_on_Hf": 0.55}, "Pb": {"effective_coordination_number": 3.88, "oxygen_bond_angstrom": 2.421, "share_of_its_oxygens_on_Si": 0.33, "share_of_its_oxygens_on_Hf": 0.67}}, "Si_O_Si_bridges": 43, "oxygens_on_one_Si": 10, "O_O_bonds": 0}, "structure_from_the_learned_potentials": {"cell_angstrom": [10.5, 10.5, 29.0], "elements": "O O Si O O Si O O O O Si Si O Si O O Si Si Si O Si O O O Si Si O O O O Si Si O O O O Si O O O O O Si O Si Si O Si O O O O Si O O O O O O O O Si O Si Si Si O O Si O O O O O Hf O O O O O O Hf Hf Hf Hf O Hf Hf O O O O O O O Hf O Hf O O O O O O Hf O Hf Hf O O Hf O Hf O O O O O Hf Hf Hf O O Hf O O O Hf O O O Hf Hf O O Hf O O O O Hf Hf O O Al Al O Al O O O Al Al O O O Al O Pb O O Pb O", "tags": "1001110011011110011100101001010001101000000101000011000101100111111101012112212121111221111122222121122112221122212211111111222211122122121122221111111111111111111", "positions_angstrom": [[10.332, 5.583, 11.127], [4.109, 6.675, 7.53], [1.584, 4.051, 8.054], [8.976, 7.857, 11.829], [10.363, 4.66, 14.23], [1.314, 4.686, 11.104], [2.352, 7.379, 5.777], [8.678, 5.124, 7.671], [3.844, 1.832, 10.451], [8.878, 3.463, 9.752], [1.629, 8.667, 6.498], [0.474, 6.144, 14.598], [2.727, 9.08, 14.983], [1.985, 8.596, 9.687], [6.744, 9.162, 12.182], [1.655, 8.47, 8.124], [7.398, 9.168, 8.587], [3.528, 6.794, 11.455], [8.24, 9.321, 11.555], [4.391, 3.005, 12.914], [3.836, 0.393, 6.355], [2.869, 3.189, 7.586], [2.44, 5.622, 11.702], [0.127, 3.354, 7.889], [3.886, 8.615, 13.972], [7.943, 5.652, 6.307], [7.91, 9.407, 5.487], [0.774, 8.116, 10.687], [6.96, 10.434, 7.666], [3.195, 7.598, 10.088], [5.672, 6.67, 7.95], [6.789, 10.482, 6.046], [5.194, 10.15, 5.805], [2.377, 10.16, 9.893], [3.337, 7.75, 12.719], [5.534, 3.272, 6.712], [10.426, 7.189, 11.708], [0.074, 8.82, 6.01], [6.182, 8.06, 8.646], [6.534, 6.389, 6.619], [7.602, 4.289, 5.434], [2.514, 9.981, 6.103], [3.943, 3.288, 6.356], [4.877, 9.98, 10.413], [9.007, 8.393, 6.212], [5.513, 10.176, 11.926], [3.984, 0.674, 7.961], [2.973, 6.073, 6.524], [8.116, 2.613, 7.337], [3.692, 1.853, 5.602], [1.0, 3.466, 12.089], [1.732, 4.278, 9.645], [9.042, 3.619, 8.185], [3.614, 4.779, 5.702], [7.008, 1.477, 5.401], [4.973, 6.141, 11.313], [8.846, 6.849, 5.66], [0.811, 3.95, 19.16], [0.288, 2.012, 14.104], [8.65, 8.45, 7.811], [5.913, 5.393, 8.918], [3.794, 0.439, 9.603], [9.089, 10.491, 12.19], [10.368, 3.335, 13.262], [4.946, 2.445, 11.527], [6.02, 5.181, 10.531], [0.603, 6.998, 13.173], [5.706, 3.613, 10.732], [7.038, 2.917, 6.171], [7.977, 9.612, 9.99], [1.665, 5.462, 7.276], [5.966, 1.23, 11.929], [0.449, 6.144, 23.592], [9.336, 6.198, 19.958], [2.703, 4.491, 19.498], [8.089, 7.885, 21.584], [5.369, 0.89, 21.779], [9.03, 2.631, 19.807], [8.133, 2.633, 23.538], [4.113, 9.393, 19.821], [0.444, 2.644, 23.598], [7.433, 0.874, 16.183], [2.975, 7.783, 19.342], [8.292, 8.179, 16.0], [5.096, 6.4, 16.263], [0.442, 9.646, 23.599], [6.841, 4.384, 23.165], [8.041, 7.976, 19.53], [9.116, 8.287, 17.774], [5.997, 2.22, 15.429], [9.835, 7.015, 15.362], [6.853, 9.617, 19.494], [8.089, 4.382, 21.58], [8.133, 9.63, 23.544], [5.368, 4.39, 21.775], [1.591, 7.895, 23.17], [0.118, 0.892, 21.781], [5.214, 9.638, 18.094], [2.839, 7.901, 21.583], [6.533, 2.871, 19.664], [9.16, 4.685, 17.928], [8.089, 0.881, 21.586], [5.368, 7.893, 21.777], [4.488, 4.716, 15.309], [5.124, 2.89, 18.137], [0.116, 7.894, 21.783], [4.253, 2.64, 22.064], [6.84, 7.885, 23.168], [6.174, 1.117, 17.942], [3.865, 0.168, 17.131], [1.589, 0.894, 23.173], [8.138, 6.129, 23.538], [9.504, 2.639, 22.067], [1.061, 0.363, 16.206], [5.692, 2.638, 23.592], [2.884, 9.646, 23.543], [6.684, 9.405, 16.643], [3.478, 4.272, 17.609], [7.642, 4.634, 19.354], [0.017, 9.999, 18.305], [10.11, 2.651, 17.999], [8.715, 2.451, 16.334], [4.341, 7.725, 17.702], [7.593, 1.108, 19.576], [2.84, 4.392, 21.579], [2.89, 6.145, 23.534], [2.887, 2.648, 23.541], [9.506, 6.138, 22.066], [1.529, 6.343, 18.925], [8.661, 10.032, 15.169], [3.922, 6.092, 19.944], [9.502, 9.641, 22.07], [6.838, 0.885, 23.17], [0.731, 1.206, 18.748], [5.696, 6.138, 23.589], [4.256, 6.141, 22.061], [6.842, 6.438, 19.316], [0.118, 4.389, 21.781], [6.342, 4.37, 17.642], [8.759, 0.668, 17.935], [1.594, 4.392, 23.168], [4.252, 9.642, 22.068], [5.691, 9.638, 23.596], [2.839, 0.899, 21.586], [0.0, 5.502, 18.847], [8.73, 4.38, 11.163], [4.889, 7.661, 14.81], [2.546, 4.269, 16.066], [2.966, 2.658, 15.249], [0.996, 3.304, 16.58], [8.919, 3.398, 12.591], [1.36, 1.949, 15.52], [2.467, 9.82, 16.539], [1.757, 8.953, 17.987], [7.02, 6.638, 16.13], [3.962, 2.898, 19.766], [4.6, 3.031, 14.617], [1.827, 5.779, 15.42], [0.048, 10.105, 13.724], [7.455, 5.502, 11.151], [9.56, 9.525, 19.985], [7.763, 4.261, 15.494], [4.542, 9.919, 13.219]]}, "structure_after_r2SCAN": {"cell_angstrom": [10.5, 10.5, 29.0], "elements": "O O Si O O Si O O O O Si Si O Si O O Si Si Si O Si O O O Si Si O O O O Si Si O O O O Si O O O O O Si O Si Si O Si O O O O Si O O O O O O O O Si O Si Si Si O O Si O O O O O Hf O O O O O O Hf Hf Hf Hf O Hf Hf O O O O O O O Hf O Hf O O O O O O Hf O Hf Hf O O Hf O Hf O O O O O Hf Hf Hf O O Hf O O O Hf O O O Hf Hf O O Hf O O O O Hf Hf O O Al Al O Al O O O Al Al O O O Al O Pb O O Pb O", "tags": "1001110011011110011100101001010001101000000101000011000101100111111101012112212121111221111122222121122112221122212211111111222211122122121122221111111111111111111", "positions_angstrom": [[10.315, 5.76, 11.057], [4.109, 6.675, 7.53], [1.584, 4.051, 8.054], [8.921, 7.991, 11.8], [10.283, 5.025, 14.182], [1.283, 4.846, 11.065], [2.352, 7.379, 5.777], [8.678, 5.124, 7.671], [3.866, 1.946, 10.396], [8.876, 3.528, 9.762], [1.629, 8.667, 6.498], [0.389, 6.529, 14.529], [2.571, 9.346, 14.89], [1.982, 8.708, 9.668], [6.741, 9.342, 12.244], [1.655, 8.47, 8.124], [7.398, 9.168, 8.587], [3.524, 6.915, 11.469], [8.211, 9.459, 11.546], [4.265, 3.196, 12.83], [3.836, 0.393, 6.355], [2.869, 3.189, 7.586], [2.414, 5.758, 11.679], [0.127, 3.354, 7.889], [3.787, 8.804, 13.976], [7.943, 5.652, 6.307], [7.91, 9.407, 5.487], [0.717, 8.287, 10.607], [6.96, 10.434, 7.666], [3.187, 7.727, 10.111], [5.672, 6.67, 7.95], [6.789, 10.482, 6.046], [5.194, 10.15, 5.805], [2.377, 10.268, 9.868], [3.346, 7.85, 12.745], [5.534, 3.272, 6.712], [10.384, 7.372, 11.632], [0.074, 8.82, 6.01], [6.182, 8.06, 8.646], [6.534, 6.389, 6.619], [7.602, 4.289, 5.434], [2.514, 9.981, 6.103], [3.943, 3.288, 6.356], [4.89, 10.089, 10.424], [9.007, 8.393, 6.212], [5.483, 10.314, 11.947], [3.984, 0.674, 7.961], [2.973, 6.073, 6.524], [8.116, 2.613, 7.337], [3.692, 1.853, 5.602], [0.92, 3.678, 12.091], [1.719, 4.335, 9.641], [9.042, 3.619, 8.185], [3.614, 4.779, 5.702], [7.008, 1.477, 5.401], [4.955, 6.23, 11.304], [8.846, 6.849, 5.66], [0.709, 4.556, 19.035], [0.232, 2.37, 14.152], [8.65, 8.45, 7.811], [5.913, 5.393, 8.918], [3.808, 0.522, 9.597], [9.09, 10.649, 12.092], [10.303, 3.653, 13.277], [4.916, 2.574, 11.514], [6.018, 5.281, 10.533], [0.596, 7.274, 13.077], [5.779, 3.71, 10.787], [7.038, 2.917, 6.171], [7.919, 9.675, 9.982], [1.665, 5.462, 7.276], [5.918, 1.371, 11.97], [0.328, 6.775, 23.462], [9.235, 6.8, 19.83], [2.597, 5.118, 19.381], [7.969, 8.516, 21.453], [5.248, 1.521, 21.648], [8.925, 3.237, 19.679], [8.013, 3.264, 23.408], [4.016, 10.018, 19.684], [0.323, 3.275, 23.467], [7.409, 1.387, 16.064], [2.895, 8.382, 19.244], [8.195, 8.651, 15.894], [5.045, 6.703, 16.397], [0.321, 10.278, 23.468], [6.721, 5.016, 23.035], [7.961, 8.585, 19.398], [9.059, 8.826, 17.645], [5.997, 2.696, 15.274], [9.723, 7.43, 15.222], [6.762, 10.205, 19.375], [7.969, 5.014, 21.45], [8.013, 10.261, 23.414], [5.248, 5.021, 21.645], [1.471, 8.526, 23.039], [-0.002, 1.523, 21.651], [5.131, 10.171, 17.947], [2.718, 8.532, 21.452], [6.444, 3.47, 19.521], [9.066, 5.284, 17.804], [7.968, 1.513, 21.455], [5.248, 8.524, 21.647], [4.405, 5.109, 15.201], [5.041, 3.465, 18.052], [-0.004, 8.526, 21.652], [4.133, 3.271, 21.934], [6.719, 8.516, 23.038], [6.062, 1.685, 17.82], [3.78, 0.583, 16.895], [1.469, 1.526, 23.042], [8.018, 6.76, 23.408], [9.384, 3.27, 21.936], [0.993, 0.765, 16.15], [5.572, 3.269, 23.462], [2.764, 10.277, 23.412], [6.643, 9.931, 16.548], [3.445, 4.966, 17.504], [7.553, 5.246, 19.23], [-0.057, 10.567, 18.15], [10.034, 3.242, 17.891], [8.652, 3.026, 16.226], [4.286, 8.243, 17.653], [7.503, 1.682, 19.437], [2.719, 5.024, 21.449], [2.769, 6.776, 23.403], [2.766, 3.279, 23.411], [9.386, 6.77, 21.936], [1.431, 6.935, 18.868], [8.627, 10.515, 15.078], [3.833, 6.689, 19.84], [9.382, 10.273, 21.94], [6.718, 1.516, 23.039], [0.628, 1.773, 18.628], [5.575, 6.769, 23.459], [4.136, 6.772, 21.93], [6.748, 7.048, 19.2], [-0.002, 5.02, 21.651], [6.189, 5.009, 17.53], [8.669, 1.229, 17.811], [1.474, 5.023, 23.037], [4.132, 10.273, 21.938], [5.571, 10.269, 23.466], [2.719, 1.53, 21.456], [-0.098, 6.107, 18.724], [8.712, 4.536, 11.11], [4.768, 7.95, 14.916], [2.552, 4.739, 15.94], [2.951, 3.06, 15.23], [0.999, 3.767, 16.516], [8.848, 3.665, 12.617], [1.356, 2.362, 15.521], [2.385, 10.183, 16.407], [1.661, 9.456, 17.905], [6.947, 7.126, 16.117], [3.846, 3.501, 19.636], [4.549, 3.427, 14.512], [1.733, 6.209, 15.357], [0.03, 10.481, 13.672], [7.46, 5.678, 11.083], [9.457, 10.144, 19.849], [7.749, 4.814, 15.284], [4.458, 10.076, 13.186]]}, "run_times": ["melt and quench of 2 cells with the learned potential PET-MAD, 64 runs (163 atoms): 2,264 to 5,360 s each on 4 vCPUs (AMD EPYC, Intel Xeon).", "r²SCAN relaxation, 128 runs (163 atoms): 98 to 851 s each on 16 vCPUs (AMD EPYC, Intel Xeon).", "HSE06 single point, 4 runs (163 atoms): 408 to 839 s each on 16 vCPUs (AMD EPYC, Intel Xeon)."]}